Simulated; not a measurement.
{"material": "Pt(111) on In₂O₃(01−12) (corundum structure)", "family": "metal films on oxides and halides", "design": {"metal": "Pt(111)", "substrate": "rh-In2O3(01-12)"}, "interface": "Pt(111) on In₂O₃(01−12) (corundum structure)", "metal_structure": "fcc", "model": "A clean film on a clean face, at 0 K. It is strained to a common cell with at least six of its atoms to a layer, and never to a smaller one or a multiple of that, even where the two lattices match, so it usually meets the face at many different sites. The work of adhesion is the work to part them, or twice the metal's surface energy if that is less. The contact angle follows from it by the Young–Dupré equation.", "method": "r²SCAN+rVV10 with PAW at 450 eV, in the DFT code. The learned potential PET-MAD searched for the face's reconstruction and the film's placing, and DFT relaxed the lowest that it found, with the ceramic's lower half held and the film's outer layers rigid. There is no dipole correction. Each material's crystal and surface energy, and an insulator's band edges, were calculated once beforehand, and aren't among this design's timed runs.", "check_against_measurements": {"summary": "The work of adhesion was compared with published wetting, mostly read at second hand (Harding 1970, Ogino 1973, Li 1992, Gladkikh 2015, and others). Nearly all is of liquid drops, whose works were divided by 0.78, the median ratio of the liquids' measured tensions to the calculated surface energies. On 46 pairs, changes were 0.73 J/m² off, against 0.84 for predicting none, but changes of substrate alone were no better than predicting none, and Fe, Co and Ni on silica came out about 1 J/m² too low. So the least change is supported only for a change of metal. A single contact angle, fitted to all pairs, does better, at 0.60. Pairs that reacted in the laboratory were left out, though some are allowed here, such as Ti on MgO. The angle was not scored, and the height and the barrier are unchecked. Three pairs that were found later, on Y₂O₃ and BaTiO₃, were missed by 0.4 to 0.6 J/m², and leave those figures nearly as they are. Only 16 of the listed crystals were compared, so the rest are unchecked, as are films of Sb, Bi and compounds.", "properties": {"work of adhesion": {"bar": "missed, with an error in a change of 0.73 J/m² where at most 0.45 was allowed, and 73% of signs right where 80% were needed", "least_change_taken_as_resolved": "0.8 J/m²"}}, "failed": {"a work of adhesion's change between two substrates": "an error in a change of 0.68 J/m², against a bar of 0.45 and 0.60 for predicting no change"}}, "warnings": ["A barrier below about 1 eV may be no barrier at all, since r²SCAN's Fermi level stops near its own conduction edge, which lies up to 0.8 eV below HSE06's."], "work_of_adhesion_J_per_m2": 1.94, "work_to_part_J_per_m2": 1.94, "work_to_part_before_sides_relax_J_per_m2": 2.44, "work_to_part_by_PET_MAD_J_per_m2": 1.4, "given_back_as_sides_relax_J_per_m2": {"film": 0.09, "ceramic": 0.4}, "contact_angle_degrees": 94, "metal_surface_energy_J_per_m2": 2.1, "ceramic_surface_energy_mean_of_both_faces_J_per_m2": 1.52, "first_layer_above_highest_ceramic_atom_angstrom": 2.11, "first_layer_to_nearest_ceramic_atom": {"Pt–O": {"least_angstrom": 2.08, "mean_angstrom": 2.79, "film_atoms": 14, "film_atoms_near_the_least": 6, "near_means_within_angstrom": 0.35}, "Pt–In": {"least_angstrom": 2.64, "mean_angstrom": 2.94, "film_atoms": 14, "film_atoms_near_the_least": 8, "near_means_within_angstrom": 0.35}}, "in_the_top_angstrom_of_a_cell_of_the_bare_face": "2 O and 2 In", "area_angstrom2": 95.3, "film_principal_strains": [0.0564, -0.0345], "angle_as_laid_between_film_shortest_in_plane_bond_and_face_shortest_repeat_degrees": 0.0, "k_mesh": [5, 2, 1], "electron_barrier_with_HSE06_edges_eV": 0.31, "ceramic_HSE06_gap_on_its_mesh_eV": 2.8, "barrier_range_over_the_middle_atoms_eV": 0.29, "barrier_definition": "The bulk's HSE06 conduction edge, lined up on the electrostatic potential at the slab's middle atoms, less the slab's r²SCAN+rVV10 Fermi level. The range is the span of those atoms' line-ups. That span is between single sites of a thin, relaxed slab, and isn't the mean's error. In 173 test designs the innermost atoms alone moved the mean by at most about 0.25 eV.", "bulk_HSE06_and_r2SCAN_edges_seconds_on_16_CPUs": 55, "structure_relaxed_by_PET_MAD": {"cell_angstrom": [[5.497, 0.0, 0.0], [0.0, 17.335, 0.0], [0.0, 0.0, 30.239]], "elements": ["O", "O", "O", "O", "O", "O", "In", "In", "In", "In", "In", "In", "O", "O", "O", "O", "O", "O", "In", "In", "In", "In", "In", "In", "O", "O", "O", "O", "O", "O", "O", "O", "O", "O", "O", "O", "In", "In", "In", "In", "In", "In", "O", "O", "O", "O", "O", "O", "In", "In", "In", "In", "In", "In", "O", "O", "O", "O", "O", "O", "O", "O", "O", "O", "O", "O", "In", "In", "In", "In", "In", "In", "O", "O", "O", "O", "O", "O", "In", "In", "In", "In", "In", "In", "O", "O", "O", "O", "O", "O", "Pt", "Pt", "Pt", "Pt", "Pt", "Pt", "Pt", "Pt", "Pt", "Pt", "Pt", "Pt", "Pt", "Pt", "Pt", "Pt", "Pt", "Pt", "Pt", "Pt", "Pt", "Pt", "Pt", "Pt", "Pt", "Pt", "Pt", "Pt", "Pt", "Pt", "Pt", "Pt", "Pt", "Pt", "Pt", "Pt", "Pt", "Pt", "Pt", "Pt", "Pt", "Pt", "Pt", "Pt", "Pt", "Pt", "Pt", "Pt", "Pt", "Pt", "Pt", "Pt", "Pt", "Pt", "Pt", "Pt"], "positions_angstrom": [[1.928, 4.714, 5.5], [1.928, 10.492, 5.5], [1.928, 16.27, 5.5], [0.818, 1.825, 5.5], [0.818, 7.603, 5.5], [0.818, 13.381, 5.5], [2.625, 0.891, 5.866], [2.625, 6.669, 5.866], [2.625, 12.447, 5.866], [0.12, 3.78, 5.866], [0.12, 9.558, 5.866], [0.12, 15.336, 5.866], [4.381, 5.388, 6.536], [4.381, 11.166, 6.536], [4.381, 16.945, 6.536], [3.861, 2.499, 6.536], [3.861, 8.277, 6.536], [3.861, 14.055, 6.536], [2.764, 4.092, 7.462], [2.764, 9.87, 7.462], [2.764, 15.648, 7.462], [5.479, 1.202, 7.462], [5.479, 6.981, 7.462], [5.479, 12.759, 7.462], [1.924, 0.398, 7.88], [1.924, 6.176, 7.88], [1.924, 11.955, 7.88], [0.821, 3.287, 7.88], [0.821, 9.066, 7.88], [0.821, 14.844, 7.88], [4.673, 1.434, 9.427], [4.673, 7.212, 9.427], [4.673, 12.991, 9.427], [3.571, 4.324, 9.427], [3.571, 10.102, 9.427], [3.571, 15.88, 9.427], [0.0, 3.504, 9.801], [0.0, 9.282, 9.801], [0.0, 15.061, 9.801], [2.747, 0.615, 9.801], [2.747, 6.393, 9.801], [2.747, 12.172, 9.801], [1.629, 2.204, 10.639], [1.629, 7.982, 10.639], [1.629, 13.76, 10.639], [1.12, 5.093, 10.639], [1.12, 10.871, 10.639], [1.12, 16.649, 10.639], [5.484, 0.894, 11.476], [5.497, 6.682, 11.462], [5.503, 12.453, 11.491], [2.742, 3.791, 11.464], [2.752, 9.572, 11.472], [2.749, 15.342, 11.501], [4.664, 2.958, 11.791], [4.682, 8.744, 11.809], [4.685, 14.515, 11.855], [3.551, 0.061, 11.84], [3.573, 5.849, 11.796], [3.566, 11.64, 11.838], [1.926, 4.043, 13.435], [1.972, 9.771, 13.453], [1.946, 15.565, 13.526], [0.775, 1.163, 13.45], [0.808, 6.904, 13.436], [0.818, 12.646, 13.482], [2.699, 0.33, 13.772], [2.74, 6.117, 13.718], [2.768, 11.872, 13.797], [5.482, 3.247, 13.711], [5.536, 8.984, 13.734], [5.524, 14.711, 13.811], [4.333, 4.806, 14.542], [4.387, 10.532, 14.606], [4.393, 16.323, 14.654], [3.844, 1.928, 14.548], [3.922, 7.661, 14.551], [3.933, 13.438, 14.699], [2.752, 3.528, 15.446], [2.824, 9.2, 15.473], [2.834, 15.098, 15.555], [-0.092, 0.694, 15.48], [-0.038, 6.36, 15.458], [-0.016, 12.077, 15.572], [1.956, 5.591, 15.804], [1.962, 11.169, 15.812], [1.883, 17.296, 15.842], [0.719, 2.828, 15.792], [0.862, 8.355, 15.81], [1.03, 13.985, 15.895], [0.447, 3.281, 17.814], [3.223, 3.342, 18.015], [2.099, 5.869, 17.861], [0.797, 8.346, 17.888], [4.819, 5.816, 17.971], [3.564, 8.327, 17.934], [2.35, 10.966, 17.866], [1.263, 13.467, 17.944], [5.08, 10.747, 17.958], [4.028, 13.249, 17.966], [2.918, 15.714, 18.13], [1.789, 0.793, 17.879], [5.609, 15.83, 18.079], [4.474, 0.905, 17.98], [0.363, 1.731, 20.206], [3.067, 1.72, 20.242], [1.88, 4.204, 20.223], [0.708, 6.675, 20.203], [4.667, 4.167, 20.209], [3.425, 6.638, 20.214], [2.227, 9.148, 20.193], [1.031, 11.625, 20.197], [4.994, 9.108, 20.233], [3.769, 11.557, 20.217], [2.629, 14.04, 20.274], [1.515, 16.587, 20.308], [5.372, 14.081, 20.27], [4.268, 16.601, 20.309], [0.129, 0.064, 22.473], [2.878, 0.064, 22.473], [1.7, 2.541, 22.473], [0.522, 5.017, 22.473], [4.449, 2.541, 22.473], [3.271, 5.017, 22.473], [2.093, 7.494, 22.473], [0.915, 9.97, 22.473], [4.841, 7.494, 22.473], [3.663, 9.97, 22.473], [2.485, 12.446, 22.473], [1.307, 14.923, 22.473], [5.234, 12.446, 22.473], [4.056, 14.923, 22.473], [0.391, 3.366, 24.739], [3.14, 3.366, 24.739], [1.962, 5.843, 24.739], [0.784, 8.319, 24.739], [4.71, 5.843, 24.739], [3.532, 8.319, 24.739], [2.354, 10.795, 24.739], [1.176, 13.272, 24.739], [5.103, 10.795, 24.739], [3.925, 13.272, 24.739], [2.747, 15.748, 24.739], [1.569, 0.89, 24.739], [5.496, 15.748, 24.739], [4.318, 0.89, 24.739]]}, "structure_relaxed_by_DFT": {"cell_angstrom": [[5.497, 0.0, 0.0], [0.0, 17.335, 0.0], [0.0, 0.0, 30.239]], "elements": ["O", "O", "O", "O", "O", "O", "In", "In", "In", "In", "In", "In", "O", "O", "O", "O", "O", "O", "In", "In", "In", "In", "In", "In", "O", "O", "O", "O", "O", "O", "O", "O", "O", "O", "O", "O", "In", "In", "In", "In", "In", "In", "O", "O", "O", "O", "O", "O", "In", "In", "In", "In", "In", "In", "O", "O", "O", "O", "O", "O", "O", "O", "O", "O", "O", "O", "In", "In", "In", "In", "In", "In", "O", "O", "O", "O", "O", "O", "In", "In", "In", "In", "In", "In", "O", "O", "O", "O", "O", "O", "Pt", "Pt", "Pt", "Pt", "Pt", "Pt", "Pt", "Pt", "Pt", "Pt", "Pt", "Pt", "Pt", "Pt", "Pt", "Pt", "Pt", "Pt", "Pt", "Pt", "Pt", "Pt", "Pt", "Pt", "Pt", "Pt", "Pt", "Pt", "Pt", "Pt", "Pt", "Pt", "Pt", "Pt", "Pt", "Pt", "Pt", "Pt", "Pt", "Pt", "Pt", "Pt", "Pt", "Pt", "Pt", "Pt", "Pt", "Pt", "Pt", "Pt", "Pt", "Pt", "Pt", "Pt", "Pt", "Pt"], "positions_angstrom": [[1.928, 4.714, 5.5], [1.928, 10.492, 5.5], [1.928, 16.27, 5.5], [0.818, 1.825, 5.5], [0.818, 7.603, 5.5], [0.818, 13.381, 5.5], [2.625, 0.891, 5.866], [2.625, 6.669, 5.866], [2.625, 12.447, 5.866], [0.12, 3.78, 5.866], [0.12, 9.558, 5.866], [0.12, 15.336, 5.866], [4.381, 5.388, 6.536], [4.381, 11.166, 6.536], [4.381, 16.945, 6.536], [3.861, 2.499, 6.536], [3.861, 8.277, 6.536], [3.861, 14.055, 6.536], [2.764, 4.092, 7.462], [2.764, 9.87, 7.462], [2.764, 15.648, 7.462], [5.479, 1.202, 7.462], [5.479, 6.981, 7.462], [5.479, 12.759, 7.462], [1.924, 0.398, 7.88], [1.924, 6.176, 7.88], [1.924, 11.955, 7.88], [0.821, 3.287, 7.88], [0.821, 9.066, 7.88], [0.821, 14.844, 7.88], [4.673, 1.434, 9.427], [4.673, 7.212, 9.427], [4.673, 12.991, 9.427], [3.571, 4.324, 9.427], [3.571, 10.102, 9.427], [3.571, 15.88, 9.427], [0.0, 3.504, 9.801], [0.0, 9.282, 9.801], [0.0, 15.061, 9.801], [2.747, 0.615, 9.801], [2.747, 6.393, 9.801], [2.747, 12.172, 9.801], [1.629, 2.204, 10.639], [1.629, 7.982, 10.639], [1.629, 13.76, 10.639], [1.12, 5.093, 10.639], [1.12, 10.871, 10.639], [1.12, 16.649, 10.639], [5.486, 0.896, 11.475], [5.496, 6.684, 11.462], [5.5, 12.456, 11.492], [2.745, 3.792, 11.463], [2.757, 9.574, 11.472], [2.751, 15.342, 11.5], [4.666, 2.964, 11.785], [4.686, 8.752, 11.803], [4.686, 14.524, 11.845], [3.555, 0.07, 11.826], [3.575, 5.856, 11.788], [3.565, 11.645, 11.827], [1.929, 4.049, 13.412], [1.979, 9.775, 13.434], [1.941, 15.578, 13.49], [0.783, 1.17, 13.43], [0.817, 6.909, 13.411], [0.813, 12.648, 13.461], [2.705, 0.34, 13.758], [2.743, 6.124, 13.713], [2.756, 11.873, 13.788], [5.492, 3.251, 13.705], [5.548, 8.992, 13.731], [5.527, 14.713, 13.809], [4.344, 4.816, 14.526], [4.396, 10.548, 14.585], [4.392, 16.342, 14.624], [3.85, 1.94, 14.531], [3.927, 7.674, 14.529], [3.911, 13.45, 14.665], [2.761, 3.537, 15.436], [2.844, 9.216, 15.473], [2.818, 15.113, 15.523], [-0.085, 0.703, 15.473], [-0.034, 6.37, 15.446], [-0.034, 12.099, 15.574], [1.95, 5.59, 15.758], [1.945, 11.192, 15.776], [1.885, 17.276, 15.783], [0.749, 2.818, 15.756], [0.889, 8.358, 15.755], [0.99, 14.045, 15.819], [0.463, 3.281, 17.793], [3.244, 3.319, 18.02], [2.128, 5.831, 17.825], [0.793, 8.313, 17.836], [4.845, 5.824, 17.978], [3.568, 8.3, 17.936], [2.311, 10.875, 17.832], [1.23, 13.422, 17.896], [5.057, 10.717, 17.954], [4.002, 13.196, 17.963], [2.922, 15.646, 18.11], [1.828, 0.755, 17.828], [5.614, 15.825, 18.04], [4.498, 0.909, 17.985], [0.384, 1.749, 20.154], [3.072, 1.706, 20.187], [1.892, 4.231, 20.165], [0.719, 6.712, 20.153], [4.684, 4.18, 20.154], [3.425, 6.654, 20.167], [2.222, 9.183, 20.126], [1.016, 11.649, 20.128], [4.99, 9.125, 20.183], [3.759, 11.565, 20.184], [2.616, 14.027, 20.227], [1.515, 16.599, 20.232], [5.36, 14.103, 20.209], [4.263, 16.608, 20.241], [0.106, 0.09, 22.395], [2.854, 0.09, 22.395], [1.676, 2.567, 22.395], [0.498, 5.043, 22.395], [4.425, 2.567, 22.395], [3.247, 5.043, 22.395], [2.069, 7.519, 22.395], [0.891, 9.996, 22.395], [4.818, 7.519, 22.395], [3.64, 9.996, 22.395], [2.462, 12.472, 22.395], [1.284, 14.949, 22.395], [5.21, 12.472, 22.395], [4.032, 14.949, 22.395], [0.367, 3.392, 24.661], [3.116, 3.392, 24.661], [1.938, 5.868, 24.661], [0.76, 8.345, 24.661], [4.687, 5.868, 24.661], [3.509, 8.345, 24.661], [2.331, 10.821, 24.661], [1.153, 13.298, 24.661], [5.079, 10.821, 24.661], [3.901, 13.298, 24.661], [2.723, 15.774, 24.661], [1.545, 0.916, 24.661], [5.472, 15.774, 24.661], [4.294, 0.916, 24.661]]}, "run_times": ["search of a film's placings with PET-MAD (146 atoms): 139 s on 16 vCPUs (AMD EPYC).", "r²SCAN+rVV10 relaxation of a slab, 5 runs (56 to 146 atoms): 62 to 617 s each on 16 vCPUs (AMD EPYC).", "r²SCAN+rVV10 levels of a slab (146 atoms): 214 s on 16 vCPUs (AMD EPYC)."]}